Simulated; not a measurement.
{"formula": "C7H5NOS", "space_group": "P-1", "property": "orbital make-up of the electronic states", "method": {"name": "r²SCAN+rVV10, with Löwdin's projections of the states", "program": "our DFT code", "known_error": "In our tests on 61 crystals, our DFT code and VASP agreed within 0.05 eV on a centre and 1 point on a share nine times in ten, but another choice of orbitals often changes a share by 10 to 60% of itself, and typically moves a centre by 0.1 eV, or by 0.3 for an early metal's d and 0.7 for a metal's p."}, "notes": ["Our DFT code projects the states on free atoms' orbitals, made orthogonal by Löwdin's method, and our own script averages over energy, so counts and shares are approximate.", "A shell's centre is the mean energy of the middle 80% of its filled states, over all its element's atoms, and its marks are the means around their 10% and 90% points. Its count includes its share of the bonds, so a formally empty shell has one too.", "Energies are from the valence-band top, and states are counted down to −12 eV. A shell may have gaps between its marks, so its centre is a mean and needn't be a level. Weight in a distant band can pull a mark far out, and the centre too.", "The shares of the highest filled and the lowest empty state are means over any states that are degenerate with them. Those within 0.3 eV can differ, since a flatter band nearby can outweigh that state.", "The rest of the states lies in shells that aren't named, such as most elements' outer s, or in no orbital, as between the atoms.", "The remaining notes are on the crystal's structure and ground state.", "In a crystal of molecules, the gap in r²SCAN+rVV10 was typically 35 to 45% narrower than by G₀W₀ in our tests."], "caution": "Some of these results are doubtful; see the notes after them.", "structure": {"cell": {"a": 6.853, "b": 7.898, "c": 11.899, "alpha": 100.39, "beta": 93.13, "gamma": 96.92}, "sites": [["C", "2i", 0.0133, 0.0059, 0.1783], ["C", "2i", 0.0256, 0.7278, 0.0549], ["C", "2i", 0.0729, 0.1298, 0.9093], ["C", "2i", 0.1976, 0.0013, 0.2326], ["C", "2i", 0.2087, 0.7221, 0.1081], ["C", "2i", 0.2078, 0.3204, 0.6959], ["C", "2i", 0.2373, 0.5204, 0.4123], ["C", "2i", 0.2663, 0.1017, 0.9533], ["C", "2i", 0.2749, 0.231, 0.5976], ["C", "2i", 0.293, 0.8582, 0.1966], ["C", "2i", 0.3265, 0.4607, 0.7669], ["C", "2i", 0.423, 0.5645, 0.3644], ["C", "2i", 0.4637, 0.288, 0.5697], ["C", "2i", 0.4902, 0.4786, 0.2639], ["H", "2i", 0.0429, 0.3735, 0.0147], ["H", "2i", 0.0607, 0.2807, 0.7187], ["H", "2i", 0.0976, 0.6355, 0.5551], ["H", "2i", 0.1837, 0.1213, 0.5442], ["H", "2i", 0.2639, 0.1081, 0.2992], ["H", "2i", 0.2899, 0.6139, 0.0816], ["H", "2i", 0.2723, 0.522, 0.8459], ["H", "2i", 0.3979, 0.3691, 0.2105], ["H", "2i", 0.4373, 0.8522, 0.2367], ["H", "2i", 0.4321, 0.8912, 0.9197], ["O", "2i", 0.1119, 0.3909, 0.3772], ["O", "2i", 0.3773, 0.1989, 0.0312], ["N", "2i", 0.219, 0.6429, 0.506], ["N", "2i", 0.3114, 0.9489, 0.8946], ["S", "2i", 0.1369, 0.8324, 0.7948], ["S", "2i", 0.4107, 0.8038, 0.5435]], "relaxed_in": "r²SCAN+rVV10", "starting_structure": "a measured one from the Crystallography Open Database"}, "values": {"filled_shells": {"C 2p": {"electrons_per_atom": 2.7, "centre_eV": -5.27, "lower_mark_eV": -9.9, "upper_mark_eV": -1.6}, "H 1s": {"electrons_per_atom": 0.7, "centre_eV": -6.54, "lower_mark_eV": -10.7, "upper_mark_eV": -3.6}, "O 2p": {"electrons_per_atom": 4.7, "centre_eV": -3.59, "lower_mark_eV": -7.4, "upper_mark_eV": -1.1}, "N 2p": {"electrons_per_atom": 3.7, "centre_eV": -5.77, "lower_mark_eV": -10.6, "upper_mark_eV": -1.2}, "S 3p": {"electrons_per_atom": 3.6, "centre_eV": -3.87, "lower_mark_eV": -7.9, "upper_mark_eV": -0.2}}, "shares_within_0.3_eV_of_the_valence_band_top_percent": {"S 3p": 43, "C 2p": 28, "O 2p": 15, "N 2p": 12, "the rest": 1}, "shares_within_0.3_eV_of_the_conduction_band_bottom_percent": {"C 2p": 73, "N 2p": 9, "O 2p": 6, "S 3p": 6, "the rest": 6}, "shares_of_the_highest_filled_state_percent": {"S 3p": 46, "C 2p": 27, "O 2p": 15, "N 2p": 12, "the rest": 1}, "shares_of_the_lowest_empty_state_percent": {"C 2p": 71, "N 2p": 10, "O 2p": 7, "S 3p": 6, "the rest": 6}}, "ground_state": {"method": "r²SCAN+rVV10", "program": "our DFT code", "energy_above_hull_meV_per_atom": 216, "magnetic_order": "none"}, "notes_on_the_results": {"notes": ["What a shell has below the lowest energy that is counted, as in the 2s bands of N, O and F, is left out, so its count can be short. That limit may run through a band here, so the marks and centres of H 1s and N 2p may depend on it."]}, "run_times": {"this_property": ["Our DFT code, r²SCAN+rVV10 single point with density of states (60 atoms, 48 k-points, 320-point k-mesh for the density of states): 84 s on 16 vCPUs (AMD EPYC)."]}}